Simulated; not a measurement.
{"formula": "Sc5SeS4", "space_group": "Immm", "property": "relaxed structure and formation energy", "method": {"name": "r²SCAN", "program": "dft", "known_error": "On compounds other than oxides and halides in our tests, it missed measured formation enthalpies by 0.06 eV per atom and volumes by 1.6% on average. Its competing phases and elements may have used any of our builds. Put on one zero, their energies agreed within 0.13 meV per atom in nine of ten, but about one magnetic run in fifty ended in another state."}, "notes": ["A learned potential took the relaxation's first steps, and DFT finished it. No distortion of lower symmetry was looked for, except any that an order of spins or orbitals brings, so the crystal may be unstable against one.", "The hull is built from a list of measured and predicted phases of these elements, in the same method. Most of those were relaxed by a learned potential and then loosely by DFT, which in a few left the potential's cell as it was.", "In our tests the cohesive energies of 22 transition metals missed by 0.4 eV per atom on average, and a compound carries its elements' errors in proportion.", "The states at the Fermi level are averaged over about 0.1 eV.", "A label such as Sc1 counts that element's sites, in the structure's order.", "The formation energy is relative to hcp Sc (ferromagnetic in r²SCAN, unlike the real metal; the moments lower that metal by about 40 meV per Sc atom), trigonal Se and orthorhombic S₈."], "caution": "Some of these results are doubtful; see the notes after them.", "values": {"formation_energy_eV_per_atom": -2.039, "energy_above_hull_meV_per_atom": 42, "cohesive_energy_eV_per_atom": 5.49, "band_gap_eV": 0.0, "states_at_fermi_level_per_eV_per_atom": 0.53, "unenhanced_sommerfeld_coefficient_mJ_per_K2_per_mol_of_atoms": 1.26, "density_g_per_cm3": 3.94, "volume_Å3_per_atom": 18.2, "magnetic_order": "none", "dimensions_of_bonding": 3, "is_polar": false, "nearest_neighbours_Å": {"Sc–S": 2.57, "Sc–Se": 2.63}, "neighbours": {"Sc1": "4 S at 2.63 Å and 2 Se at 2.63 Å [ScS₄Se₂ octahedron]", "Sc2": "6 S (2 at 2.60, 2 at 2.62 and 2 at 2.63 Å) and 12 Sc at 3.59 to 3.73 Å [ScS₆ octahedron]", "Sc3": "4 S (2 at 2.57 and 2 at 2.64 Å), 2 Se at 2.73 Å and 11 Sc at 3.59 to 3.79 Å [ScS₄Se₂ octahedron, angles 86 to 93°]", "Se": "6 Sc (2 at 2.63 and 4 at 2.73 Å)", "S1": "6 Sc (2 at 2.62, 2 at 2.63 and 2 at 2.64 Å)", "S2": "6 Sc (2 at 2.57, 2 at 2.60 and 2 at 2.63 Å)"}, "lowest_mixture_of_other_formulas": [{"formula": "ScS", "space_group": "P6_3/mmc", "share_of_atoms": 0.6, "formation_energy_eV_per_atom": -2.123, "structure_is_by_analogy": true}, {"formula": "Sc2SeS", "space_group": "P6_3/mmc", "share_of_atoms": 0.4, "formation_energy_eV_per_atom": -2.017, "structure_is_by_analogy": true}], "energy_above_that_mixture_meV_per_atom": 42}, "structure": {"cell": {"a": 3.714, "b": 5.268, "c": 18.603}, "sites": [["Sc", "2a", 0, 0, 0], ["Sc", "4i", 0, 0, 0.1997], ["Sc", "4i", 0, 0, 0.3928], ["Se", "2d", 0.5, 0, 0.5], ["S", "4j", 0.5, 0, 0.1002], ["S", "4j", 0.5, 0, 0.2975]], "relaxed_in": "r²SCAN", "before_relaxation": {"source": "a calculated one from the Alexandria database", "space_group": "Immm", "cell": {"a": 3.725, "b": 5.265, "c": 18.683}, "sites": [["Sc", "2a", 0, 0, 0], ["Sc", "4i", 0, 0, 0.1992], ["Sc", "4i", 0, 0, 0.3927], ["Se", "2d", 0.5, 0, 0.5], ["S", "4j", 0.5, 0, 0.1002], ["S", "4j", 0.5, 0, 0.2973]]}}, "notes_on_the_results": {"notes": ["Through their 2 Se and 4 S, Sc1 and Sc3 each share edges with 12 Sc, and corners with 6 Sc (Sc–S/Se–Sc 174 to 180°). Through its 6 S, Sc2 shares edges with 12 Sc, and corners with 6 Sc (Sc–S–Sc 178 to 180°).", "Another structure of this formula, one from Alexandria in space group R-3m, lies 9 meV per atom below the crystal. That structure has a formation energy of −2.047 eV per atom and 18.2 Å³ per atom, and is listed with 10 atoms in its primitive cell. On its own mesh of k-points, that structure's gap is zero in r²SCAN.", "No lower state came from starting with parallel spins."]}, "run_times": {"relaxation_and_ground_state": ["The learned potential PET-MAD, first guess at the structure, which DFT may not use (10 atoms): 11 s on 4 vCPUs (Intel Xeon).", "r²SCAN single point, 5 runs (10 atoms): from 10 s (240 k-points, light settings) to 21 s (480 k-points) on 4 vCPUs (AMD EPYC), summing to 73 s.", "r²SCAN relaxation, 2 runs (10 atoms): 9 s (240 k-points, 5 steps) and 10 s (480 k-points, 4 steps) on 16 vCPUs (AMD EPYC).", "r²SCAN single point with band energies (10 atoms, 288 k-points, bands at 216 k-points): 10 s on 16 vCPUs (AMD EPYC).", "Together these used 13 vCPU-minutes."]}}